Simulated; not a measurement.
{"material": "amorphous B₂Ge₂O₇ on 4H-SiC", "family": "amorphous insulators on GaN and silicon carbide", "design": {"channel": "4H-SiC", "host": "Ge", "guest": "B", "share": 0.5, "nitrogen": 0}, "what": "one cell of amorphous B₂Ge₂O₇", "formula": "B22Ge22O77", "method": "Quenched from the melt with the learned potential PET-MAD, which also gave the vibrations, and relaxed with its cell in r²SCAN (our DFT code). The gap with vibrations is from one snapshot, so its difference from the gap at rest is noisy. A gap is at Γ. It passes over one filled level for every 20 anions, and up to as many empty ones that are spread over fewer than ten atoms. The optical permittivity is from r²SCAN in VASP.", "check_against_measurements": {"summary": "Barriers for holes were compared with 18 photoemission values from three groups, mostly of simple oxides on GaN. A change of insulator within one group's values was 0.63 eV off, against 1.03 eV for predicting no change, but among the metal oxides alone it was hardly better than predicting no change. Barriers for electrons failed the same check (1.6 eV off, no better than no change), and oxynitrides, the interface's own dipole and the other properties are unchecked.", "properties": {"barrier for holes": {"bar": "missed, with an error in a change of 0.63 eV, where 0.5 was allowed and predicting no change gives 1.03", "least_change_taken_as_resolved": "0.65 eV"}}, "failed": {"barrier for electrons": "an error in a change of 1.63 eV, against a bar of 0.50 and 1.60 for predicting no change"}}, "known_limit": "Against 12 measured cases on GaN and SiC, ten of this method's conduction edges were within about 0.8 eV, as often high as low. MgO's was about 3 eV too low, and that of an oxide of Al and Ti 1.5 eV too high. So a change in the barrier for electrons between insulators was no better than predicting none.", "caveats": ["By our own rule, a cell is partly crystallised if its cations' strongest Bragg peak is over half a perfect crystal's. Glassy ones have 0.15 to 0.4 of it, and some lie between.", "The hybrid's gaps of these glasses can miss those of real films by about 2 eV either way. Silica's is 9.9 eV against a measured 8.9 (Afanas'ev and Stesmans, 2000), and MgO's barriers on GaN are 2.3 eV for holes and 0.1 for electrons, against a measured 1.2 and 2.8 (Supardan and colleagues, 2019)."], "quench_ps": 14.1, "partly_crystallised": false, "density_g_cm3": 2.675, "optical_permittivity_zz": 2.227, "gap_ev": {"r2scan": 4.601, "hse06": 5.862, "dielectric_dependent_pbe0": 8.83, "dielectric_dependent_pbe0_with_vibrations": 8.39}, "cations": {"B": {"anions_around": 2.909, "median_bond_angstrom": 1.368}, "Ge": {"anions_around": 4.0, "median_bond_angstrom": 1.743}}, "largest_force_left_ev_angstrom": 0.058, "structure_from_learned_potential": {"lattice_angstrom": [[12.404, 0.0, 0.0], [0.0, 12.404, 0.0], [0.0, 0.0, 12.404]], "sites_fractional": [["O", 0.9464, 0.5972, 0.1579], ["O", 0.2173, 0.0408, 0.9637], ["O", 0.0495, 0.9809, 0.9116], ["O", 0.6822, 0.6058, 0.6881], ["B", 0.5711, 0.1423, 0.4148], ["O", 0.8544, 0.8851, 0.9527], ["B", 0.2205, 0.0939, 0.4496], ["O", 0.1853, 0.808, 0.9712], ["B", 0.1918, 0.7419, 0.6844], ["O", 0.3378, 0.7624, 0.2871], ["O", 0.8071, 0.569, 0.387], ["O", 0.0079, 0.9579, 0.3308], ["Ge", 0.8461, 0.22, 0.8662], ["O", 0.1121, 0.9694, 0.6637], ["B", 0.0243, 0.672, 0.1734], ["O", 0.4895, 0.3208, 0.8484], ["B", 0.9296, 0.5774, 0.8414], ["B", 0.2362, 0.7923, 0.8745], ["B", 0.4367, 0.0366, 0.6887], ["B", 0.3827, 0.2001, 0.3796], ["Ge", 0.2216, 0.9247, 0.0444], ["O", 0.766, 0.5428, 0.1699], ["Ge", 0.0221, 0.3882, 0.7764], ["Ge", 0.0512, 0.4785, 0.5185], ["O", 0.5526, 0.5813, 0.106], ["B", 0.472, 0.5935, 0.0305], ["Ge", 0.9383, 0.3007, 0.3406], ["O", 0.0076, 0.6124, 0.4944], ["B", 0.7209, 0.7866, 0.4772], ["O", 0.2926, 0.2178, 0.8313], ["O", 0.4414, 0.5075, 0.9687], ["Ge", 0.4283, 0.1946, 0.8466], ["O", 0.979, 0.3873, 0.4403], ["O", 0.8665, 0.0866, 0.8292], ["O", 0.0699, 0.1875, 0.0732], ["O", 0.2643, 0.9997, 0.4884], ["Ge", 0.2436, 0.9466, 0.618], ["B", 0.2502, 0.7171, 0.3368], ["O", 0.5151, 0.795, 0.2246], ["O", 0.5124, 0.6999, 0.81], ["O", 0.2458, 0.6135, 0.3726], ["O", 0.1848, 0.4472, 0.1059], ["Ge", 0.6344, 0.63, 0.8177], ["Ge", 0.6035, 0.8662, 0.3059], ["O", 0.9256, 0.007, 0.5359], ["O", 0.7861, 0.7091, 0.519], ["O", 0.2793, 0.1681, 0.3952], ["O", 0.69, 0.869, 0.5458], ["O", 0.3278, 0.0209, 0.7019], ["O", 0.1543, 0.9399, 0.1658], ["O", 0.1466, 0.3342, 0.8086], ["B", 0.1249, 0.0614, 0.9075], ["Ge", 0.9916, 0.0614, 0.4239], ["O", 0.511, 0.0394, 0.154], ["O", 0.6113, 0.1696, 0.3159], ["O", 0.1256, 0.6721, 0.6302], ["O", 0.7018, 0.2218, 0.8775], ["O", 0.2598, 0.807, 0.6252], ["O", 0.484, 0.122, 0.7386], ["O", 0.001, 0.4973, 0.864], ["Ge", 0.4634, 0.9977, 0.0285], ["Ge", 0.7106, 0.254, 0.0176], ["O", 0.8528, 0.2755, 0.0002], ["O", 0.4647, 0.1588, 0.4412], ["Ge", 0.5242, 0.5244, 0.2311], ["O", 0.8053, 0.708, 0.0863], ["B", 0.185, 0.2337, 0.8312], ["O", 0.0047, 0.796, 0.543], ["O", 0.6354, 0.0919, 0.4905], ["O", 0.1866, 0.4702, 0.4861], ["O", 0.0369, 0.3037, 0.2374], ["O", 0.1625, 0.7837, 0.353], ["O", 0.4275, 0.6936, 0.0166], ["O", 0.532, 0.8996, 0.9489], ["O", 0.9125, 0.1666, 0.3744], ["O", 0.6202, 0.4567, 0.3077], ["B", 0.8031, 0.6032, 0.4908], ["Ge", 0.9221, 0.9625, 0.857], ["B", 0.2494, 0.5079, 0.4041], ["Ge", 0.0889, 0.8657, 0.2646], ["O", 0.6122, 0.3514, 0.0446], ["O", 0.7109, 0.1492, 0.111], ["O", 0.4561, 0.1227, 0.9644], ["B", 0.0529, 0.2457, 0.1506], ["Ge", 0.5867, 0.9635, 0.5248], ["O", 0.3384, 0.8296, 0.8551], ["B", 0.0477, 0.6951, 0.5557], ["O", 0.9342, 0.6676, 0.9052], ["O", 0.1138, 0.1195, 0.4615], ["B", 0.3762, 0.3793, 0.2875], ["O", 0.4028, 0.2738, 0.3012], ["O", 0.6897, 0.9618, 0.2475], ["O", 0.7086, 0.727, 0.8862], ["B", 0.1571, 0.5381, 0.13], ["Ge", 0.6325, 0.0851, 0.2059], ["O", 0.8552, 0.5665, 0.7606], ["B", 0.4412, 0.7272, 0.2731], ["O", 0.0338, 0.4412, 0.6492], ["O", 0.911, 0.3004, 0.7724], ["Ge", 0.7585, 0.4771, 0.2939], ["O", 0.4709, 0.628, 0.3108], ["O", 0.8154, 0.5334, 0.5759], ["O", 0.5199, 0.9224, 0.4063], ["O", 0.3572, 0.9192, 0.0756], ["Ge", 0.4588, 0.7832, 0.9116], ["O", 0.1307, 0.6367, 0.1604], ["O", 0.6395, 0.5004, 0.8745], ["O", 0.4952, 0.9627, 0.6304], ["B", 0.7854, 0.5694, 0.6762], ["O", 0.3148, 0.4314, 0.3615], ["Ge", 0.544, 0.4151, 0.9356], ["B", 0.839, 0.6176, 0.1381], ["O", 0.1809, 0.7419, 0.7935], ["O", 0.4223, 0.4325, 0.2029], ["O", 0.0014, 0.7742, 0.2015], ["Ge", 0.8285, 0.7477, 0.9539], ["O", 0.917, 0.8869, 0.737], ["O", 0.6895, 0.776, 0.3721], ["O", 0.8172, 0.3497, 0.2891], ["O", 0.1121, 0.1512, 0.8461], ["Ge", 0.9892, 0.9134, 0.6198]]}, "structure_after_r2scan": {"lattice_angstrom": [[13.205, -0.045, 0.259], [-0.045, 11.543, -0.173], [0.259, -0.173, 12.503]], "sites_fractional": [["O", 0.9535, 0.5677, 0.1333], ["O", 0.2087, 0.0543, 0.986], ["O", 0.0692, 0.9644, 0.9118], ["O", 0.6952, 0.6192, 0.6737], ["B", 0.5374, 0.1746, 0.4102], ["O", 0.8808, 0.866, 0.9713], ["B", 0.2275, 0.0613, 0.4454], ["O", 0.2067, 0.7988, 0.9907], ["B", 0.1942, 0.7234, 0.7065], ["O", 0.3234, 0.7589, 0.2925], ["O", 0.8193, 0.6098, 0.3713], ["O", 0.9971, 0.9414, 0.333], ["Ge", 0.8432, 0.2134, 0.8625], ["O", 0.1219, 0.9775, 0.6777], ["B", 0.0254, 0.6454, 0.1601], ["O", 0.4616, 0.3613, 0.8582], ["B", 0.9314, 0.5624, 0.8047], ["B", 0.251, 0.7658, 0.8934], ["B", 0.4235, 0.0508, 0.7031], ["B", 0.3599, 0.1865, 0.3557], ["Ge", 0.2284, 0.9302, 0.0598], ["O", 0.7894, 0.4967, 0.1755], ["Ge", 0.0096, 0.3563, 0.7193], ["Ge", 0.0693, 0.4508, 0.4851], ["O", 0.5806, 0.6123, 0.1453], ["B", 0.5245, 0.6348, 0.0586], ["Ge", 0.9287, 0.297, 0.3371], ["O", 0.0386, 0.5969, 0.4973], ["B", 0.7094, 0.8231, 0.4741], ["O", 0.2728, 0.2588, 0.8294], ["O", 0.4762, 0.5485, 0.0015], ["Ge", 0.3974, 0.2291, 0.8533], ["O", 0.0205, 0.4007, 0.3637], ["O", 0.8857, 0.0742, 0.8432], ["O", 0.9684, 0.1078, 0.0617], ["O", 0.2792, 0.9881, 0.5078], ["Ge", 0.2461, 0.9427, 0.6366], ["B", 0.2395, 0.7067, 0.3383], ["O", 0.4893, 0.8157, 0.2425], ["O", 0.5392, 0.7229, 0.7989], ["O", 0.2351, 0.5982, 0.3783], ["O", 0.2246, 0.4232, 0.1741], ["Ge", 0.6501, 0.6434, 0.8053], ["Ge", 0.5831, 0.8811, 0.3161], ["O", 0.9446, 0.0028, 0.5554], ["O", 0.7874, 0.7577, 0.5076], ["O", 0.2754, 0.1194, 0.3649], ["O", 0.6779, 0.9151, 0.5399], ["O", 0.3237, 0.0193, 0.7245], ["O", 0.1577, 0.9379, 0.1793], ["O", 0.1295, 0.3035, 0.7395], ["B", 0.1276, 0.0618, 0.9224], ["Ge", 0.002, 0.0472, 0.4348], ["O", 0.5236, 0.0728, 0.1222], ["O", 0.5806, 0.1991, 0.3115], ["O", 0.1292, 0.6515, 0.652], ["O", 0.7085, 0.1976, 0.8832], ["O", 0.2585, 0.7935, 0.6467], ["O", 0.4595, 0.1503, 0.7487], ["O", 0.0092, 0.4863, 0.7939], ["Ge", 0.4465, 0.0314, 0.0206], ["Ge", 0.7122, 0.2649, 0.0135], ["O", 0.8432, 0.3013, 0.9846], ["O", 0.4346, 0.1816, 0.4297], ["Ge", 0.5381, 0.5392, 0.2589], ["O", 0.805, 0.6558, 0.0646], ["B", 0.1732, 0.2378, 0.8141], ["O", 0.0334, 0.7881, 0.5557], ["O", 0.5968, 0.1408, 0.4926], ["O", 0.1997, 0.4265, 0.4717], ["O", 0.949, 0.2731, 0.1972], ["O", 0.1515, 0.7697, 0.3474], ["O", 0.5178, 0.7465, 0.0274], ["O", 0.4984, 0.9458, 0.9128], ["O", 0.9313, 0.1654, 0.3991], ["O", 0.6343, 0.4907, 0.3371], ["B", 0.8118, 0.6461, 0.4763], ["Ge", 0.9446, 0.9489, 0.8757], ["B", 0.2634, 0.4885, 0.4045], ["Ge", 0.0823, 0.8518, 0.2616], ["O", 0.6105, 0.3591, 0.032], ["O", 0.716, 0.1833, 0.1294], ["O", 0.4097, 0.1644, 0.9751], ["B", 0.9565, 0.1879, 0.1275], ["Ge", 0.5685, 0.999, 0.5306], ["O", 0.352, 0.7698, 0.8702], ["B", 0.0697, 0.6792, 0.569], ["O", 0.9375, 0.6444, 0.8847], ["O", 0.1262, 0.0811, 0.4628], ["B", 0.3919, 0.3739, 0.285], ["O", 0.3676, 0.2597, 0.2727], ["O", 0.6631, 0.9792, 0.2496], ["O", 0.7292, 0.736, 0.8766], ["B", 0.1725, 0.5088, 0.1654], ["Ge", 0.621, 0.1116, 0.2027], ["O", 0.8484, 0.5546, 0.7423], ["B", 0.4252, 0.7368, 0.2907], ["O", 0.0062, 0.3683, 0.581], ["O", 0.8969, 0.2833, 0.7527], ["Ge", 0.7648, 0.4865, 0.3125], ["O", 0.462, 0.6386, 0.3335], ["O", 0.831, 0.5698, 0.5549], ["O", 0.5059, 0.945, 0.4184], ["O", 0.3566, 0.9432, 0.0847], ["Ge", 0.476, 0.7958, 0.9055], ["O", 0.1258, 0.6075, 0.1601], ["O", 0.6392, 0.5054, 0.8592], ["O", 0.4849, 0.9807, 0.6392], ["B", 0.7927, 0.5824, 0.6576], ["O", 0.3516, 0.4392, 0.3696], ["Ge", 0.5453, 0.4363, 0.9375], ["B", 0.85, 0.5763, 0.1242], ["O", 0.1891, 0.7232, 0.8153], ["O", 0.466, 0.4199, 0.2193], ["O", 0.0049, 0.7566, 0.1887], ["Ge", 0.8392, 0.7252, 0.9465], ["O", 0.9419, 0.8691, 0.7525], ["O", 0.6666, 0.7906, 0.3791], ["O", 0.8077, 0.3542, 0.3577], ["O", 0.112, 0.1587, 0.8653], ["Ge", 0.0088, 0.9104, 0.6374]]}, "run_times": ["r²SCAN and HSE06 on the channel's crystal in our DFT code (8 atoms): 8 s on 16 vCPUs (Intel Xeon).", "melt, quench and vibrations of the glass with PET-MAD, 6 runs (121 atoms): 1,031 to 1,606 s each on 4 vCPUs (Intel Xeon).", "r²SCAN relaxation of the glass in our DFT code, 6 runs (121 atoms): 335 to 755 s each on 16 vCPUs (AMD EPYC, Intel Xeon).", "levels of the glass in our DFT code, once with HSE06 and twice with dielectric-dependent PBE0, 6 runs (121 atoms): 396 to 539 s each on 16 vCPUs (AMD EPYC, Intel Xeon).", "melt and quench of the insulator on the channel with PET-MAD, 10 runs (290 atoms): 1,185 to 2,046 s each on 16 vCPUs (AMD EPYC).", "r²SCAN relaxation of the stack in our DFT code, 10 runs (386 atoms): 217 to 989 s each on 16 vCPUs (AMD EPYC, Intel Xeon)."]}